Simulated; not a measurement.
{"formula": "CrCoB3", "space_group": "Cmcm", "property": "electric field gradients and quadrupole couplings", "method": {"name": "r²SCAN", "program": "dft", "known_error": "In our tests on 74 crystals, none a known magnet or with a U, 83 quadrupole couplings lay typically 10% from the measured ones, but small ones can be far off, and in four salts with nearly degenerate d orbitals Fe's Mössbauer splittings were mostly 1.6 to 3 times too large."}, "notes": ["The gradients are for atoms at rest. Vzz is the tensor's principal value of largest size. A coupling is the size of eQVzz/h, for the isotope's tabulated quadrupole moment Q (Stone, IAEA, INDC(NDS)-0833, 2021). A site's number counts its element's sites in the structure's order.", "The gradients are those of the magnetic state, whose order, uneven filling of the orbitals or slight distortion can give a site a gradient or an asymmetry that the structure's symmetry forbids. Where it makes a site's atoms differ, the largest is given. An NQR line leaves out the hyperfine field of that order, which would split it.", "The remaining notes are on the crystal's structure and ground state.", "r²SCAN puts the magnetic metals Cr, Fe and Co too low in energy beside many of their compounds, so one that has been made can seem unstable, most of all where that element is among its competing phases.", "r²SCAN can give a metal moments that are too large, or that the real one lacks, and can choose the wrong order."], "caution": "Some of these results are doubtful; see the notes after them.", "values": {"sites": {"Cr": {"Vzz_1e21_V_per_m2": -0.72, "asymmetry": 0.12, "isotope": "53Cr", "quadrupole_coupling_size_MHz": 2.62, "highest_NQR_line_MHz": 1.31}, "Co": {"Vzz_1e21_V_per_m2": 1.29, "asymmetry": 0.64, "isotope": "59Co", "quadrupole_coupling_size_MHz": 13.1, "highest_NQR_line_MHz": 2.68}, "B1": {"Vzz_1e21_V_per_m2": -0.22, "asymmetry": 0.26, "Vzz_axis": "along b (towards a neighbouring B)", "isotope": "11B", "quadrupole_coupling_size_MHz": 0.213, "highest_NQR_line_MHz": 0.108}, "B2": {"Vzz_1e21_V_per_m2": 0.4, "asymmetry": 0.47, "Vzz_axis": "along a", "isotope": "11B", "quadrupole_coupling_size_MHz": 0.395, "highest_NQR_line_MHz": 0.204}, "B3": {"Vzz_1e21_V_per_m2": 0.34, "asymmetry": 0.01, "Vzz_axis": "along a", "isotope": "11B", "quadrupole_coupling_size_MHz": 0.331, "highest_NQR_line_MHz": 0.165}}}, "structure": {"cell": {"a": 2.961, "b": 17.346, "c": 2.988}, "sites": [["Cr", "4c", 0, 0.0739, 0.25], ["Co", "4c", 0, 0.7958, 0.25], ["B", "4c", 0, 0.3761, 0.25], ["B", "4c", 0, 0.4751, 0.25], ["B", "4c", 0, 0.6785, 0.25]], "relaxed_in": "r²SCAN", "starting_structure": "a calculated one, made by putting other elements into a structure from the Materials Project or the Crystallography Open Database and relaxing it with the learned potential PET-OMat"}, "ground_state": {"method": "r²SCAN", "program": "dft", "energy_above_hull_meV_per_atom": 6, "magnetic_order": "antiferromagnetic"}, "notes_on_the_results": {"notes": ["By Löwdin's projections, B1's p orbital along the axis of Vzz holds 0.89 electrons, and the two across it 0.90 each on average; B2's p orbital along the axis of Vzz holds 0.89 electrons, and the two across it 0.88 each on average; B3's p orbital along the axis of Vzz holds 0.89 electrons, and the two across it 0.89 each on average. These counts move charge from anions to cations, so they compare only between sites with like neighbours, and to about 0.03 electron. In our tests an imbalance of under 0.2 electron followed the gradient poorly.", "At Cr and Co, a coarser mesh of k-points may change the gradient by up to a quarter, or by 0.04 × 10²¹ V/m² where it is small."]}, "run_times": {"this_property": ["r²SCAN single point with electric field gradients, 2 runs (20 atoms, spin-polarised): 79 s (616 k-points) and 2.1 min (1,188 k-points) on 16 vCPUs (AMD EPYC).", "r²SCAN single point (20 atoms, 616 k-points, spin-polarised): 98 s on 16 vCPUs (AMD EPYC).", "Together these used 80 vCPU-minutes."]}}